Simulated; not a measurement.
{"formula": "TiO2", "space_group": "I4_1/amd", "property": "a dopant's or impurity's charge states, levels and formation energy", "of": {"defect": "interstitial Cu"}, "series": ["Guests between the atoms in TiO2 (I4_1/amd)", "Cu between the atoms in different crystals"], "results": {"r²SCAN": {"method": {"name": "r²SCAN supercell at one k-point, searched from several starting structures in PBEsol, corrected for its size, and set against HSE06's band edges, with the energies of the states that are stable or nearly so from a larger supercell of 144 atoms", "program": "VASP 6.6.1 for the supercells and the alignment of the band edges, and our DFT code for the host's permittivities, gap in HSE06 and competing phases, with our own scripts for the search, the relaxations and the size correction", "known_error": "As it's run here, against 10 measured levels of interstitials (all in Si or Ge), this method was 0.08 eV off on average, or 7% of the gap (18% at worst), where guessing mid-gap is 27% off. Any that it didn't find in the gap (2) count as at its edge. That passed our mark. The tests of the method as it's run here weren't blind: the calculation, and our rules for which values count, were refined after results on those cases had been seen, though nothing was fitted to them. Formation energies were checked only for 8 interstitial 3d metals in Si, and were 0.43 eV (16%) from measured ones on average, and mostly too low.", "formation_energies": "They are VASP's, all lowered by 0.16 eV, which is our DFT code's difference from it on single points at a charge of +2, each with its own elements. That is because VASP's PAW files here are lighter. At a charge of +3 the shifted energy still lies about 0.11 eV above our DFT code's."}, "values": {"host_band_gap_in_HSE06_eV": 3.63, "stable_charges": [3, 2, 1, 0], "further_charges_may_be_stable": true, "transition_levels": [{"charges": "+3/+2", "above_valence_band_eV": 1.5, "below_conduction_band_eV": 2.13}, {"charges": "+2/+1", "above_valence_band_eV": 2.73, "below_conduction_band_eV": 0.9}, {"charges": "+1/0", "above_valence_band_eV": null, "below_conduction_band_eV": null}], "formation_energy_with_fermi_level_at_valence_band_top_eV": {"+3": -5.88, "+2": -4.38, "+1": -1.65, "0": null}, "formation_energy_with_fermi_level_in_mid_gap_eV": -0.75, "growth_for_these_energies": {"favours_the_defect": "most", "chemical_potentials_from_elements_at_0_K_eV": {"Cu": 0.0}, "in_equilibrium_with": ["elemental Cu"]}, "unpaired_electrons": {"+3": 0, "+2": 1, "+1": 0}, "capture_of_a_carrier": {"charge_before": 3, "captures": "electron", "zero_phonon_line_eV": 2.14, "relaxation_energy_eV": 0.88, "mean_phonon_energy_meV": 73, "huang_rhys_factor": 12.1, "classical_barrier_to_nonradiative_capture_eV": 0.45, "emission_peak_if_radiative_eV": 1.25, "emission_width_at_300_K_eV": 0.63}}, "bader_charges": {"method": "Bader's partition of r²SCAN's density in our DFT code, on VASP's structures and spins, in units of e. They are usually much smaller than formal charges.", "by_the_cell's_charge": {"+3": {"guest": 1.3, "nearest_neighbours": [{"element": "O", "count": 4, "mean_charge": -1.14, "in_the_perfect_crystal": -1.19}]}, "+2": {"guest": 1.14, "nearest_neighbours": [{"element": "O", "count": 4, "mean_charge": -1.22, "in_the_perfect_crystal": -1.19}]}, "+1": {"guest": 0.82, "nearest_neighbours": [{"element": "O", "count": 4, "mean_charge": -1.23, "in_the_perfect_crystal": -1.19}]}}}, "second_code": {"method": "Our DFT code repeated the stable states in r²SCAN as single points on VASP's structures and spins, with its own PAW files and its own energies of the elements. It then searched each for a lower electronic state, with the spin free and the atoms held. The structures, the band edges, any change in a larger supercell and any hydrogen-like estimate are taken from the first calculation, so those aren't checked.", "levels_above_valence_band": {"(+3/+2)": {"VASP_eV": 1.5, "dft_eV": 1.61, "difference_as_percent_of_the_gap": 3.0}, "(+2/+1)": {"VASP_eV": 2.73, "dft_eV": 2.83, "difference_as_percent_of_the_gap": 2.8}}, "formation_energy_from_the_elements_in_mid_gap": {"dft_eV": -0.75, "difference_as_percent": -27.9}, "search_by_charge": {"+3": "It found no state more than 0.05 eV lower.", "+2": "It found no state more than 0.05 eV lower.", "+1": "It found no state more than 0.05 eV lower."}}, "g0w0": {"method": "Our DFT code ran G₀W₀ from r²SCAN, without spin–orbit coupling, on the host's own cell, with a k-mesh of 4×4×4, and on the defect's closed shells, with the supercell's 72 sites and one k-point. A closed shell's quasiparticle gives the level with the atoms held, and our own code corrects that for the cell's size, taking its charge as a point. VASP's energy of the relaxation that follows is added where an electron leaves, and subtracted where one arrives. A level that takes several electrons at once is the mean of its steps. These levels weren't converged in the cell's size or checked against measurements, and a d or f level can depend strongly on the functional from which G₀W₀ starts.", "host's_gap_eV": 3.52, "levels": {"(+3/+2)": {"r²SCAN's_level_as_percent_of_HSE06's_gap": 41, "G₀W₀'s_level_above_its_valence_band_eV": 1.2, "as_percent_of_its_gap": 34, "steps": [{"from_charge": 3, "to_charge": 2, "G₀W₀'s_level_with_the_atoms_held_eV": 2.09, "r²SCAN's_relaxation_energy_eV": 0.88, "change_in_a_larger_supercell_eV": -0.01}]}, "(+2/+1)": {"r²SCAN's_level_as_percent_of_HSE06's_gap": 75, "doubt": "Our DFT code warned of this quasiparticle, or it mixes several of r²SCAN's orbitals.", "G₀W₀'s_level_above_its_valence_band_eV": 2.96, "as_percent_of_its_gap": 84, "steps": [{"from_charge": 1, "to_charge": 2, "G₀W₀'s_level_with_the_atoms_held_eV": 2.06, "r²SCAN's_relaxation_energy_eV": 0.92, "change_in_a_larger_supercell_eV": -0.02}]}}}}, "HSE06": {"method": {"name": "HSE06 supercell at one k-point, with the atoms relaxed from where r²SCAN left them after a search in PBEsol, and corrected for its size, with r²SCAN's changes of energy in a larger supercell of 144 atoms", "program": "Our DFT code, after the semilocal runs in VASP 6.6.1, with our own scripts for the search, the relaxations and the size correction", "known_error": "As it's run here, against 9 measured levels of interstitials (all in Si or Ge), this method was 0.13 eV off on average, or 12% of the gap (28% at worst), where guessing mid-gap is 26% off. Any that it didn't find in the gap (2) count as at its edge. That missed our pass mark, since it lacked over a fifth of the levels. It gave no value for 1 more. The tests of the method as it's run here weren't blind: the calculation, and our rules for which values count, were refined after results on those cases had been seen, though nothing was fitted to them."}, "values": {"host_band_gap_eV": 3.67, "stable_charges": [3, 2, 1, 0], "further_charges_may_be_stable": true, "transition_levels": [{"charges": "+3/+2", "above_valence_band_eV": 1.29, "below_conduction_band_eV": 2.38}, {"charges": "+2/+1", "above_valence_band_eV": 3.13, "below_conduction_band_eV": 0.54}, {"charges": "+1/0", "above_valence_band_eV": null, "below_conduction_band_eV": null}], "capture_of_a_carrier": {"charge_before": 3, "captures": "electron", "zero_phonon_line_eV": 2.38, "relaxation_energy_eV": 1.14, "mean_phonon_energy_meV": 79, "huang_rhys_factor": 14.5, "classical_barrier_to_nonradiative_capture_eV": 0.34, "emission_peak_if_radiative_eV": 1.25, "emission_width_at_300_K_eV": 0.74}}}, "DD-RSH-CAM": {"method": {"name": "DD-RSH-CAM supercell at one k-point, with the atoms relaxed from where r²SCAN left them after a search in PBEsol, and corrected for its size, with r²SCAN's changes of energy in a larger supercell of 144 atoms", "program": "Our DFT code, after the semilocal runs in VASP 6.6.1, with our own scripts for the search, the relaxations and the size correction", "known_error": "As it's run here, against 9 measured levels of interstitials (all in Si or Ge), this method was 0.23 eV off on average, or 20% of the gap (54% at worst), and mostly too high, where guessing mid-gap is 26% off. Any that it didn't find in the gap (2) count as at its edge. That missed our pass mark, since it lacked over a fifth of the levels. It gave no value for 1 more. The tests of the method as it's run here weren't blind: the calculation, and our rules for which values count, were refined after results on those cases had been seen, though nothing was fitted to them."}, "values": {"host_band_gap_eV": 4.66, "stable_charges": [3, 2, 1, 0], "further_charges_may_be_stable": true, "transition_levels": [{"charges": "+3/+2", "above_valence_band_eV": 0.92, "below_conduction_band_eV": 3.74}, {"charges": "+2/+1", "above_valence_band_eV": 4.54, "below_conduction_band_eV": 0.12}, {"charges": "+1/0", "above_valence_band_eV": null, "below_conduction_band_eV": null}], "capture_of_a_carrier": {"charge_before": 3, "captures": "electron", "zero_phonon_line_eV": 3.74, "relaxation_energy_eV": 1.37, "mean_phonon_energy_meV": 83, "huang_rhys_factor": 16.5, "classical_barrier_to_nonradiative_capture_eV": 1.03, "emission_peak_if_radiative_eV": 2.37, "emission_width_at_300_K_eV": 0.83}}}}, "formation_energy_from_the_elements_in_mid_gap": {"about": "The guest comes from its element at 0 K, and any atom that it replaces returns to its own, so no compound limits their chemical potentials. The Fermi level is in the middle of HSE06's gap, and each method has its own lowest charge there. The elements have r²SCAN's structures and magnetic orders in each method, but for weak moments and moves worth under 0.05 eV, and any change that r²SCAN found in a larger supercell is added in each. Unless it's noted otherwise, the r²SCAN and rev-vdW-DF2 values are VASP's, shifted by our DFT code's difference from it on single points in r²SCAN. The HSE06 value comes from the same code and supercells as its levels, with no dispersion forces. The rev-vdW-DF2 value comes from single points in VASP on r²SCAN's structures and spins, at each charge within 0.5 eV of the lowest in r²SCAN. HSE06's and rev-vdW-DF2's formation energies haven't been checked against measurements.", "r²SCAN": {"program": "VASP, shifted towards our DFT code", "charge": 2, "energy_eV": -0.75}, "HSE06": {"program": "our DFT code", "charge": 2, "energy_eV": -1.15, "by_charge_with_fermi_level_at_valence_band_top_eV": {"+3": -6.12, "+2": -4.83, "+1": -1.7}}, "rev-vdW-DF2": {"program": "VASP, shifted towards our DFT code", "charge": 2, "energy_eV": -0.33}, "agreement": {"on_the_sign": "they agree", "spread_eV": 0.82, "spread_as_percent_of_the_mean_size": 110}}, "explaining_quantities": {"about": "These are for the first supercell, and the charges that came out stable, except those whose energy is only an estimate. Each functional relaxes from the last one's structure, and stops once it's predicted to gain under 8 meV more (16 in r²SCAN, after its first step), so distances may be a few hundredths of an Å off its own minimum, or still the last one's. One k-point can split bonds that should be equal, by as much as 6% for a soft centre in a narrow gap, and so a splitting of that size doesn't show a real distortion. A guest's move off its site may be false too. Orbitals are Kohn–Sham ones at the supercell's one k-point, which misses the band edges, and count from that functional's own valence-band top with no correction for the cell's charge, so they aren't transition levels. The nearest atoms needn't all be bonded.", "host_band_edges_on_r²SCAN's_structure_with_the_mean_potentials_aligned": {"r²SCAN": {"valence_band_top_eV": 0.0, "conduction_band_bottom_eV": 2.51}, "HSE06": {"valence_band_top_eV": -0.63, "conduction_band_bottom_eV": 3.0}}, "host_static_permittivity_in_r²SCAN_principal_values": [27.2, 58.1, 58.1], "r²SCAN": {"moments_and_shares": "within VASP's atomic spheres", "by_charge": {"+3": {"no_atom_moved_in_this_functional": true, "nearest_atoms_Å": {"O": [1.81, 1.82, 1.83, 1.83]}, "largest_move_of_a_host_atom_Å": 0.2, "the_cell's_moment_μB": 0, "highest_filled_orbital": {"eV": -0.09, "percent_on_the_guest": 1}, "lowest_empty_orbital": {"eV": 1.33, "percent_on_the_guest": 47}}, "+2": {"no_atom_moved_in_this_functional": true, "nearest_atoms_Å": {"O": [1.9, 1.9, 1.91, 1.92]}, "largest_move_of_a_host_atom_Å": 0.16, "the_cell's_moment_μB": 1, "moment_on_the_guest_μB": 0.59, "highest_filled_orbital": {"eV": 0.66, "percent_on_the_guest": 43}, "lowest_empty_orbital": {"eV": 2.31, "percent_on_the_guest": 59}}, "+1": {"no_atom_moved_in_this_functional": true, "nearest_atoms_Å": {"O": [1.98, 1.99, 2.0, 2.02]}, "largest_move_of_a_host_atom_Å": 0.11, "the_cell's_moment_μB": 0, "highest_filled_orbital": {"eV": 1.99, "percent_on_the_guest": 67}, "lowest_empty_orbital": {"eV": 2.95, "percent_on_the_guest": 0}}}}, "HSE06": {"moments_and_shares": "Hirshfeld's and Voronoi's, in our DFT code", "by_charge": {"+3": {"nearest_atoms_Å": {"O": [1.8, 1.8, 1.8, 1.8]}, "largest_move_of_a_host_atom_Å": 0.2, "the_cell's_moment_μB": 0, "highest_filled_orbital": {"eV": -0.09, "percent_on_the_guest": 0}, "lowest_empty_orbital": {"eV": 2.85, "percent_on_the_guest": 43}}, "+2": {"nearest_atoms_Å": {"O": [1.9, 1.9, 1.9, 1.9]}, "largest_move_of_a_host_atom_Å": 0.16, "the_cell's_moment_μB": 1, "moment_on_the_guest_μB": 0.69, "highest_filled_orbital": {"eV": 0.37, "percent_on_the_guest": 25}, "lowest_empty_orbital": {"eV": 4.14, "percent_on_the_guest": 0}}, "+1": {"nearest_atoms_Å": {"O": [2.0, 2.01, 2.02, 2.03]}, "largest_move_of_a_host_atom_Å": 0.11, "the_cell's_moment_μB": 0, "highest_filled_orbital": {"eV": 1.92, "percent_on_the_guest": 61}, "lowest_empty_orbital": {"eV": 4.15, "percent_on_the_guest": 0}}}}, "DD-RSH-CAM": {"moments_and_shares": "Hirshfeld's and Voronoi's, in our DFT code", "by_charge": {"+3": {"nearest_atoms_Å": {"O": [1.78, 1.78, 1.78, 1.78]}, "largest_move_of_a_host_atom_Å": 0.2, "the_cell's_moment_μB": 0, "highest_filled_orbital": {"eV": -0.09, "percent_on_the_guest": 0}, "lowest_empty_orbital": {"eV": 4.12, "percent_on_the_guest": 47}}, "+2": {"nearest_atoms_Å": {"O": [1.89, 1.89, 1.9, 1.9]}, "largest_move_of_a_host_atom_Å": 0.16, "the_cell's_moment_μB": 1, "moment_on_the_guest_μB": 0.82, "highest_filled_orbital": {"eV": -0.05, "percent_on_the_guest": 6}, "lowest_empty_orbital": {"eV": 5.12, "percent_on_the_guest": 0}}, "+1": {"nearest_atoms_Å": {"O": [2.0, 2.01, 2.02, 2.04]}, "largest_move_of_a_host_atom_Å": 0.11, "the_cell's_moment_μB": 0, "highest_filled_orbital": {"eV": 1.55, "percent_on_the_guest": 54}, "lowest_empty_orbital": {"eV": 5.13, "percent_on_the_guest": 0}}}}}, "structure": {"host": {"relaxed_in": "r²SCAN", "relaxed_by": "our DFT code", "origin_choice": 2, "cell": {"a": 3.778, "c": 9.58}, "sites": [["Ti", "4a", 0, 0.75, 0.125], ["O", "8e", 0, 0.25, 0.0823]], "starting_structure": "a measured one from the Crystallography Open Database"}, "defect_in_r²SCAN": {"supercell_vectors_Å": [[0.0, 0.0, 9.58], [-7.555, 7.555, 0.0], [-9.444, -1.889, 4.79]], "the_16_nearest_atoms_from_the_guest_by_charge_Å": {"+3": [["O", 0.0, 1.79, 0.27], ["O", -1.8, 0.0, -0.27], ["O", 0.0, -1.81, 0.27], ["O", 1.81, 0.0, -0.26], ["O", 0.01, -0.01, -2.77], ["O", 0.01, 0.0, 2.78], ["Ti", 2.01, 2.01, 0.01], ["Ti", -2.01, -2.01, 0.0], ["Ti", 2.02, -2.03, 0.01], ["Ti", -2.03, 2.03, 0.0], ["Ti", -1.92, 0.01, -2.44], ["Ti", -0.01, 1.91, 2.45], ["Ti", 1.93, -0.01, -2.44], ["Ti", 0.01, -1.93, 2.45], ["O", 1.94, 1.86, -1.95], ["O", -1.86, -1.94, 1.95]], "+2": [["O", -1.87, 0.0, -0.32], ["O", 0.0, 1.87, 0.37], ["O", 1.88, -0.01, -0.32], ["O", 0.01, -1.88, 0.37], ["O", 0.01, -0.01, -2.76], ["Ti", -1.98, -1.99, 0.02], ["Ti", 1.99, 1.98, 0.03], ["O", 0.01, -0.01, 2.81], ["Ti", -1.99, 1.99, 0.02], ["Ti", 2.0, -2.0, 0.02], ["Ti", -1.91, 0.0, -2.39], ["Ti", 1.93, -0.01, -2.39], ["Ti", 0.0, 1.91, 2.44], ["Ti", 0.01, -1.92, 2.44], ["O", 1.91, 1.88, -1.94], ["O", -1.9, -1.89, -1.94]], "+1": [["O", -1.95, -0.02, -0.35], ["O", 1.96, -0.02, -0.35], ["O", 0.01, 1.95, 0.45], ["O", 0.01, -1.97, 0.45], ["Ti", -1.95, 1.95, 0.05], ["O", 0.02, -0.02, -2.76], ["Ti", 1.97, 1.94, 0.05], ["Ti", -1.94, -1.98, 0.05], ["Ti", 1.98, -1.98, 0.05], ["O", 0.02, -0.02, 2.86], ["Ti", -1.89, -0.02, -2.35], ["Ti", 1.92, -0.02, -2.35], ["Ti", 0.01, 1.88, 2.45], ["Ti", 0.02, -1.92, 2.45], ["O", -1.86, 1.87, -1.92], ["O", -1.85, -1.91, -1.93]]}}}, "notes": {"on all the methods": ["Charges from +3 to −1 were calculated, in a supercell of 72 atoms whose images lie 9.6 Å apart. There, at one mean-value k-point, away from Γ, VASP relaxed 36 defect structures with PBEsol, and then, with r²SCAN, the best at each charge that the defect held. A relaxation stops, often at its first step in the second functional, once it is predicted to gain under 4 meV more in the first or 8 meV in the second (16 after its first step), and that gain is counted. One that runs out of steps may have up to 50 meV left. The size correction (after Kumagai and Oba) uses a static permittivity of 27 to 58 by axis. Of the structures in PBEsol, 20 began from random places, at charges of +3, +2 and +1. Where PBEsol left other forms near the best there, the lowest few were relaxed in r²SCAN too. That stage found no clearly lower state that is counted.", "No charge more positive than +3 was calculated, though it may reach one, so a level may be missing, and the formation energy too high.", "Only its likeliest places and some random ones were calculated, so a lower one may have been missed.", "A guest that takes a host atom's site, and leaves that atom between the others, can count as this defect too, but the search often misses such forms. The values aren't compared with those of the two as separate defects, which may cost less.", "Only the nearest neighbours are listed, so longer bonds may be left out.", "Every value leaves out spin–orbit coupling, which in r²SCAN hardly changes the host's gap.", "The host was relaxed with its symmetry kept. On a coarser k-mesh that both codes took, VASP's gap with the supercell's PAW files differs from our DFT code's in HSE06 by −0.082 eV (−2.3%), and in DD-RSH-CAM by −0.095 eV (−2.1%). The conduction-band bottom is set by our DFT code's gap, so depths below it from VASP's cells would change by as much against VASP's own.", "DD-RSH-CAM's share of exact exchange comes from the electronic permittivity in r²SCAN, and wasn't made self-consistent. Fitted to the screening in the random-phase approximation on r²SCAN's bands, its inverse range is 1.39 Å⁻¹.", "The search can still miss a lower structure. In 91 settled defects of a random sample, twelve further random starting structures at each charge that they held lowered the least energy at some Fermi level by over 0.1 eV in 11, in r²SCAN's first supercell. The median of those falls was 0.4 eV (17% of the gap), and the largest 1.9 eV. Counting unstable charges too, 27 of 424 states fell by over 0.1 eV. This record's values include no such further random structures.", "To scale any error here, 0.1 eV is 2.8% of this crystal's gap in HSE06. The tests and other runs of ours that the methods' notes cite mostly used earlier builds of the programs."], "on r²SCAN": ["Aligned by the mean electrostatic potential, HSE06's valence-band top lies 0.63 eV below r²SCAN's, and its conduction-band bottom 0.49 eV above r²SCAN's, whose gap is 2.51 eV with the supercell's settings. Unless it is said below, a deep level stays put while those edges move, so its depth changes by that edge's shift.", "With r²SCAN, VASP also relaxed the states that are stable or nearly so in a larger supercell, of 144 atoms whose images lie 12.2 Å apart, and corrected them likewise. That changed their energies by +0.03 eV at +3, +0.01 eV at +2 and 0.00 eV at +1. The results include those changes, while the structures and the relaxation that follows a capture are the first cell's. Any other charge takes the change of the nearest one that was repeated. Counting from the valence-band top, the first cell alone gave (+3/+2) at 1.51 eV; (+2/+1) at 2.75 eV; (+1/0) not settled.", "The level (+1/0) isn't settled: at a charge of 0, its electron might trap itself in so polar a crystal, and no distortion that would trap it was calculated. It isn't known whether the defect can turn negative.", "At a charge of +1, it has 4 O at 1.98 to 2.02 Å. At a charge of +2, with one unpaired electron and 60% of the atoms' spin on one Cu, it has 4 O at 1.91 Å. At a charge of +3, it has 4 O at 1.82 Å.", "At a charge of +3 the defect can capture an electron from the conduction-band bottom, which frees 2.14 eV. The atoms then move, by 1.3 amu^½ Å in mass-weighted distance, and give 0.88 eV to phonons, so the emission peaks at 1.25 eV. Of that relaxation, 0.26 eV is the correction for the cell's size, mostly for the ions' polarisation beyond it. The motion and its forces are only those within the cell. By the forces that set off that motion, the phonons' mean energy is 73 meV, and so the Huang–Rhys factor is 12. That makes the band 0.60 eV wide at half its height in the cold, and 0.63 eV at 300 K. The two states' parabolas cross 0.45 eV up, which is the classical barrier to capture without light. Any error in HSE06's gap passes into these energies. Stiff modes rule the phonons' mean energy, so the Huang–Rhys factor is a lower bound. This isn't the light of a transition within Cu's own d or f shells, which wasn't calculated. In our tests of an earlier version of this method in GaN, emission peaks were 0.15 to 0.9 eV too low, or 4 to 26% of its gap.", "Where Cu has a partly filled d or f shell, its levels are less sure, since r²SCAN misplaces such a shell.", "These further numbers aren't settled. With a calculated band mass of 0.63 free-electron masses, a hydrogen-like model would bind the electron at a charge of 0 by under 0.01 eV.", "These numbers aren't settled, and are only for information. With the Fermi level at the valence-band top, the formation energy came out at 1.98 eV or less at a charge of 0. A bound isn't a run's energy, but that of the next charge with a weakly bound carrier added.", "With the Fermi level less than 2.19 eV above the valence-band top its energy is below zero, so it would form until it had pushed the Fermi level back.", "In such a compound of Ti, HSE06's gap may be too wide as well as too narrow, and the levels' depths err with it. The edges' error also passes into the formation energies of charged states, and of those with a shallow or localised carrier.", "The chemical potentials rest on energies at 0 K in r²SCAN, by our DFT code, of the elements, the host and any competing phases, each relaxed within its symmetry and searched for lower magnetic states in small cells. Those phases were picked from lists of known and predicted crystals by earlier calculations and learned potentials' estimates, so one may have been missed. Unmeasured cells that seem to be only the host with a little of the guest weren't counted."], "on HSE06": ["Our DFT code then relaxed the perfect cell and three of the defect's structures in HSE06, on the same lattice. The perfect cell's atoms moved by up to 0.01 Å, which gained 0.06 eV, and the defect's structures were given the same moves beforehand. The valence-band top and the gap of 3.67 eV are HSE06's by our DFT code for the crystal's own cell, whose atoms were relaxed likewise, but on a k-mesh and with its symmetry kept. That widened the gap by 0.04 eV.", "At each structure's end our DFT code searched for a lower electronic state, with the net spin free. The atoms were held in that search, so it can miss a state that is lower only once they have moved. For the states that count it found none more than 0.03 eV lower.", "With r²SCAN, VASP also relaxed the states that are stable or nearly so in a larger supercell, of 144 atoms whose images lie 12.2 Å apart, and corrected them likewise. That changed their energies by +0.03 eV at +3, +0.01 eV at +2 and 0.00 eV at +1. HSE06 wasn't run in that cell, and its energies at those charges are given the same changes. Any other charge takes the change of the nearest one that was repeated.", "As the Fermi level rises through the gap, the defect's charge goes from +3 to +2, then +1, then 0. (+3/+2) lies 1.29 eV above the valence-band top and 2.38 eV below the conduction-band bottom. (+2/+1) lies 3.13 eV above the valence-band top and 0.54 eV below the conduction-band bottom. (+1/0) isn't settled: at a charge of 0, its electron might trap itself in so polar a crystal, and no distortion that would trap it was calculated. It isn't known whether the defect can turn negative.", "Counting from the valence-band top, the study from r²SCAN's energies, in HSE06's gap of 3.63 eV on r²SCAN's structure, has (+3/+2) at 1.50 eV; (+2/+1) at 2.73 eV; (+1/0) not settled.", "At a charge of +1, it has 4 O at 2.00 to 2.03 Å. At a charge of +2, with one unpaired electron and 68% of the atoms' spin on one Cu, it has 4 O at 1.90 Å. At a charge of +3, it has 4 O at 1.80 Å.", "The defect's own relaxation in HSE06 gained 0.04 eV at +3, 0.02 eV at +2 and 0.01 eV at +1.", "At a charge of +3 the defect can capture an electron from the conduction-band bottom, which frees 2.38 eV. The atoms then move, by 1.3 amu^½ Å in mass-weighted distance, and give 1.14 eV to phonons, so the emission peaks at 1.25 eV. Of that relaxation, 0.27 eV is the correction for the cell's size, mostly for the ions' polarisation beyond it. The motion and its forces are only those within the cell. By the forces that set off that motion, the phonons' mean energy is 79 meV, and so the Huang–Rhys factor is 14. That makes the band 0.70 eV wide at half its height in the cold, and 0.74 eV at 300 K. The two states' parabolas cross 0.34 eV up, which is the classical barrier to capture without light. Any error in HSE06's gap passes into these energies. Stiff modes rule the phonons' mean energy, so the Huang–Rhys factor is a lower bound. This isn't the light of a transition within Cu's own d or f shells, which wasn't calculated. This hybrid's light, as it's calculated here, wasn't checked against measurement.", "Where Cu has a partly filled d or f shell, its levels are less sure, since its starting structures and spins come from semilocal functionals, and a hybrid too can misplace such a shell.", "In such a compound of Ti, HSE06's gap may be too wide as well as too narrow, and the levels' depths err with it."], "on DD-RSH-CAM": ["Our DFT code then relaxed the perfect cell and three of the defect's structures in DD-RSH-CAM, on the same lattice. The perfect cell's atoms moved by up to 0.02 Å, which gained 0.19 eV, and the defect's structures were given the same moves beforehand. The valence-band top and the gap of 4.66 eV are DD-RSH-CAM's by our DFT code for the crystal's own cell, whose atoms were relaxed likewise, but on a k-mesh and with its symmetry kept. That widened the gap by 0.09 eV. DD-RSH-CAM's share of exact exchange falls from 100% at short range to 17% at long range, which is the inverse of the crystal's electronic permittivity, and is half way between at 0.3 Å. Where a band edge is made of d levels whose shell isn't full, DD-RSH-CAM's gap can be far too wide: by 1 to 3 eV in the monoxides from MnO to NiO (Liu et al., 2020, J. Phys.: Condens. Matter 32, 015502). In our tests it is 0.7 eV too wide in TiO₂, whose shell is empty, and in LiCoO₂, whose cobalt has no moment, it is 6.5 eV where HSE06 gives 4.2.", "At each structure's end our DFT code searched for a lower electronic state, with the net spin free. The atoms were held in that search, so it can miss a state that is lower only once they have moved. For the states that count it found none more than 0.03 eV lower.", "With r²SCAN, VASP also relaxed the states that are stable or nearly so in a larger supercell, of 144 atoms whose images lie 12.2 Å apart, and corrected them likewise. That changed their energies by +0.03 eV at +3, +0.01 eV at +2 and 0.00 eV at +1. DD-RSH-CAM wasn't run in that cell, and its energies at those charges are given the same changes. Any other charge takes the change of the nearest one that was repeated.", "As the Fermi level rises through the gap, the defect's charge goes from +3 to +2, then +1, then 0. (+3/+2) lies 0.92 eV above the valence-band top and 3.74 eV below the conduction-band bottom. (+2/+1) lies 4.54 eV above the valence-band top and 0.12 eV below the conduction-band bottom. (+1/0) isn't settled: at a charge of 0, its electron might trap itself in so polar a crystal, and no distortion that would trap it was calculated. It isn't known whether the defect can turn negative.", "Counting from the valence-band top, the study from r²SCAN's energies, in HSE06's gap of 3.6 eV, has (+3/+2) at 1.50 eV; (+2/+1) at 2.73 eV; (+1/0) not settled. That puts (+3/+2) 2.14 eV and (+2/+1) 0.90 eV below HSE06's conduction-band bottom.", "At a charge of +1, it has 4 O at 2.00 to 2.04 Å. At a charge of +2, with one unpaired electron and 80% of the atoms' spin on one Cu, it has 4 O at 1.90 Å. At a charge of +3, it has 4 O at 1.78 Å.", "The defect's own relaxation in DD-RSH-CAM gained 0.12 eV at +3, 0.04 eV at +2 and 0.02 eV at +1.", "At a charge of +3 the defect can capture an electron from the conduction-band bottom, which frees 3.74 eV. The atoms then move, by 1.4 amu^½ Å in mass-weighted distance, and give 1.37 eV to phonons, so the emission peaks at 2.37 eV. Of that relaxation, 0.29 eV is the correction for the cell's size, mostly for the ions' polarisation beyond it. The motion and its forces are only those within the cell. By the forces that set off that motion, the phonons' mean energy is 83 meV, and so the Huang–Rhys factor is 16. That makes the band 0.79 eV wide at half its height in the cold, and 0.83 eV at 300 K. The two states' parabolas cross 1.0 eV up, which is the classical barrier to capture without light. Any error in DD-RSH-CAM's gap passes into these energies. Stiff modes rule the phonons' mean energy, so the Huang–Rhys factor is a lower bound. This isn't the light of a transition within Cu's own d or f shells, which wasn't calculated. This hybrid's light, as it's calculated here, wasn't checked against measurement.", "Where Cu has a partly filled d or f shell, its levels are less sure, since its starting structures and spins come from semilocal functionals, and a hybrid too can misplace such a shell."]}, "run_times": ["HSE06 single point, with a search for lower states, in our DFT code (72 atoms): 349 s on 8 vCPUs (AMD EPYC).", "HSE06 relaxation, with a search for lower states, in our DFT code (72 atoms): 170 s on 8 vCPUs (AMD EPYC).", "HSE06 band edges of the host in our DFT code (6 atoms): 8 s on 16 vCPUs (AMD EPYC).", "HSE06 relaxation of the host's own cell in our DFT code (6 atoms): 70 s on 8 vCPUs (Intel Xeon).", "HSE06 band edges of the host in our DFT code (6 atoms): 18 s on 8 vCPUs (AMD EPYC).", "HSE06 relaxation, with a search for lower states, in our DFT code, 3 runs (73 atoms): 15 to 19 s each on one H200.", "DD-RSH-CAM single point, with a search for lower states, in our DFT code (72 atoms): 396 s on 8 vCPUs (AMD EPYC).", "DD-RSH-CAM relaxation, with a search for lower states, in our DFT code (72 atoms): 197 s on 8 vCPUs (AMD EPYC).", "DD-RSH-CAM band edges of the host in our DFT code (6 atoms): 13 s on 16 vCPUs (AMD EPYC).", "DD-RSH-CAM relaxation of the host's own cell in our DFT code (6 atoms): 35 s on 8 vCPUs (AMD EPYC).", "DD-RSH-CAM band edges of the host in our DFT code (6 atoms): 32 s on 8 vCPUs (AMD EPYC).", "DD-RSH-CAM relaxation, with a search for lower states, in our DFT code, 3 runs (73 atoms): 24 to 44 s each on one H200.", "HSE06 single point, with a search for lower states, in our DFT code (73 atoms): 13 s on one H200.", "DD-RSH-CAM single point, with a search for lower states, in our DFT code (73 atoms): 26 s on one H200.", "HSE06 single point of a reference in our DFT code (1 atoms): 38 s on 8 vCPUs (AMD EPYC).", "r²SCAN single point, with a search for lower states, in our DFT code, 4 runs (72 to 73 atoms): 30 to 120 s each on 8 vCPUs (AMD EPYC).", "r²SCAN single point of a reference in our DFT code (1 atoms): 4 s on 8 vCPUs (AMD EPYC).", "G₀W₀ of the host in our DFT code (6 atoms): 8 s on 16 vCPUs (AMD EPYC).", "G₀W₀ of a doped supercell in our DFT code, 2 runs (73 atoms): 57 to 64 s each on 16 vCPUs (AMD EPYC)."]}